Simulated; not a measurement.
{"formula": "NiBi2", "space_group": "C2/m", "property": "phonon-limited electrical resistivity", "method": {"name": "Harmonic phonons and their coupling to the electrons by linear response in PBEsol, with spin–orbit coupling, and then the Boltzmann equation, whose result our own script scales to the converged plasma energy", "program": "dft", "known_error": "In our tests on 16 heavy metals it gave 0.6 to 1.3 times the measured resistivities, and typically 0.85 times."}, "notes": ["The mesh of phonons stands for a supercell 12 Å wide. The electrons' smearing of 0.4 eV, with which the phonons were calculated, can hide a weak charge-density wave. For the sums over the Fermi surface, the phonons and their coupling were interpolated onto a much denser mesh.", "The resistivity that is given without an axis is the inverse of the conductivity's mean over directions, the mean free path is a mean too, and the plasma energy a root mean square.", "In our tests on 19 superconductors, which were without spin–orbit coupling, λ in PBEsol missed the value inferred from experiment by a factor of 1.4 on average.", "It's in PBEsol since we don't run r²SCAN's linear response with spin–orbit coupling.", "The remaining notes are on the crystal's structure and ground state.", "The measured crystal that matches it was made under high pressure, and may be only metastable at normal pressure.", "A real form can lie above another if it is made at high pressure or temperature. DFT can also misrank two forms, as r²SCAN puts rutile above anatase, and hcp Co above bcc."], "caution": "Some of these results are doubtful; see the notes after them.", "structure": {"cell": {"a": 13.041, "b": 4.059, "c": 5.555, "beta": 100.12}, "sites": [["Ni", "4i", 0.2307, 0, 0.3506], ["Bi", "4i", 0.1632, 0, 0.8194], ["Bi", "4i", 0.4099, 0, 0.6897]], "relaxed_in": "r²SCAN", "starting_structure": "a measured one from the Crystallography Open Database"}, "values": {"resistivity_300K_microohm_cm": 47, "principal_resistivity_300K_microohm_cm": [33, 54, 64], "directions_of_principal_resistivity": ["along b", "along c", "at 11° to a"], "resistivity_rise_300K_percent_per_K": 0.34, "resistivity_77K_microohm_cm": 10, "resistivity_of_8nm_wire_along_best_of_three_axes_300K_microohm_cm": 45, "current_weighted_mean_free_path_300K_nm": 4.4, "drude_lifetime_300K_fs": 8.4, "electronic_thermal_conductivity_by_wiedemann_franz_300K_W_per_m_K": 16, "plasma_energy_eV": 3.5, "principal_plasma_energy_eV": [3.1, 3.3, 4.1], "directions_of_principal_plasma_energy": ["at 22° to a", "at 11° to c", "along b"], "root_mean_square_fermi_speed_1e6_m_per_s": 0.48, "states_of_both_spins_at_fermi_level_per_eV_per_atom": 0.48, "electron_phonon_coupling_lambda": 0.5, "transport_electron_phonon_coupling": 0.5, "phonon_energy_below_which_half_of_the_transport_coupling_lies_meV": 8.3, "phonon_energy_below_which_half_of_the_resistivity_at_77K_lies_meV": 7.9}, "ground_state": {"method": "r²SCAN", "program": "dft", "energy_above_hull_meV_per_atom": 21, "magnetic_order": "none"}, "notes_on_the_results": {"notes": ["The values aren't for the structure given, but for the one to which it relaxes again in PBEsol without spin–orbit coupling, where its volume is 4.6% smaller.", "In μΩ cm, the resistivity is 1207 times the transport coupling, λ_tr, over the square of the plasma energy in eV, times 0.99 for how fully 300 K excites the phonons, and times 0.98 for the rest: the current favours the states that scatter least, and the bands change within kT of the Fermi level. The rise with temperature and the value at 77 K are by Ziman's formula, which at 77 K lay 10 to 80% above the full Boltzmann equation in our tests.", "The wire is a square one along b, the best of three directions at right angles, whose walls scatter every electron diffusely. Wires in other directions may differ: in our two tests on cubic metals, they gave up to 7% more in NiAl, and about twice as much in ReO₃.", "The mean free path isn't scaled to the converged plasma energy, and its convergence with the mesh for the Fermi surface wasn't checked. With an eighth of the points on the mesh for the Fermi surface, the resistivity comes out within 1%, and the wire's differs by under 1%. The full mesh's density of states is within 3% of the converged one. The phonons' own mesh wasn't refined. The phonons were calculated directly at none of the wavevectors that would double the primitive cell, so an instability there could be missed.", "The remaining notes are on the crystal's structure and ground state.", "Another structure of this formula, one built by analogy with a form of NiSb₂, in space group Pnnm, lies 7 meV per atom below the crystal."]}, "run_times": {"this_property": ["PBEsol single point, 2 runs (6 atoms): 10 s (72 k-points) and 38 s (672 k-points) on 4 vCPUs (Intel Xeon).", "PBEsol relaxation (6 atoms, 270 k-points, 8 steps): 49 s on 4 vCPUs (Intel Xeon).", "PBEsol+SOC DFPT electron–phonon coupling with its ground state, Boltzmann resistivity and Eliashberg equations (6 atoms, 405 k-points, 15-point q-mesh, 7,680-point fine k- and q-mesh): 2.4 h on 60 vCPUs (Intel Xeon).", "Together these used 143 vCPU-hours."]}}